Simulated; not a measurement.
{"formula": "Cs2CoRhS4", "space_group": "Fddd", "property": "Bader charges", "method": {"name": "r²SCAN+rVV10, with Bader's analysis of the density", "program": "our DFT code", "known_error": "In our tests on over 100 crystals, our DFT code's and VASP's mean charges of an element differed by 0.01 e in the median, and by about 0.3 e at most, in perchlorates, where our DFT code's match a calculation with all the electrons."}, "notes": ["A Bader charge is not an oxidation state: in a salt it's usually smaller, and in an alloy it also counts how the atoms share the space.", "Our own script averages the atoms' charges, and gives any maximum of the density on a bond between two like atoms of a non-metal or metalloid to those atoms.", "The remaining notes are on the crystal's structure and ground state.", "r²SCAN's large moments can open a gap in a chalcogenide or pnictide of Fe, Co or Ni that is really a metal, as FeSe is, though a real gap may also be over twice as wide.", "r²SCAN+rVV10 can choose the wrong magnetic order, or give one to a crystal that really has none."], "structure": {"origin_choice": 2, "cell": {"a": 5.513, "b": 13.747, "c": 23.647}, "sites": [["Cs", "16g", 0.125, 0.125, 0.4462], ["Co", "8a", 0.125, 0.125, 0.125], ["Rh", "8b", 0.125, 0.125, 0.625], ["S", "32h", 0.1168, 0.2851, 0.3227]], "relaxed_in": "r²SCAN+rVV10", "starting_structure": "a calculated one from the Alexandria database"}, "values": {"mean_charges_e": {"Cs": 0.82, "Co": 0.83, "Rh": 0.43, "S": -0.72}, "mean_basin_volumes_Å3": {"Cs": 36.5, "Co": 11.7, "Rh": 17.6, "S": 30.4}}, "ground_state": {"method": "r²SCAN+rVV10", "program": "our DFT code", "energy_above_hull_meV_per_atom": 95, "magnetic_order": "antiferromagnetic"}, "run_times": {"this_property": ["Our DFT code, r²SCAN+rVV10 single point with Bader charges (32 atoms, 40 k-points, spin-polarised): 4.2 min on 16 vCPUs (Intel Xeon)."]}}